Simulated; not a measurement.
{"step": "Al(CH3)3I* → Al(CH3)2I* + CH3*", "face": "θ-CuAl₂(101)", "about": "Part of a network of reactions for the thermal atomic layer deposition of CuAl2 on itself. The slab was cut from the crystal at rev-vdW-DF2's lattice (a = 6.044, c = 4.870 Å), and is 6.3 Å thick, with its lowest 42% of atoms held and Al and Cu outermost. In rev-vdW-DF2 its surface energy is 20% above that of the lowest face that was tried, (001), at chemical potentials midway between those of the film's equilibria with its two neighbouring solids. In rev-vdW-DF2's tests of this slab with Cl, CO and an adatom, a finer k-mesh than the energies' moved an energy of adsorption by up to 0.03 eV (2.5%), a wider cell (where the site was the same) by 0.01 eV (1.1%), and more held layers by 0.11 eV (10.4%), where the percentages are of those energies' mean size. By rev-vdW-DF2's static energies this ending would take up more Al even at the film's Al-poor limit, so a lone fragment here binds to a face that would probably be partly covered. The film is taken to be this form of the crystal, though it may grow in another, or be amorphous.", "method": "Plane-wave PAW DFT in our DFT code. rev-vdW-DF2 made the structures and vibrations, from starts that learned potentials proposed, and r²SCAN+rVV10, optB88-vdW and RPBE are single points on those structures. optB88-vdW is close kin to rev-vdW-DF2, so their agreement shows little, and RPBE has no dispersion, so it binds large fragments too weakly. A star marks what is adsorbed. Each fragment is alone in its cell on a clean face, where a film that grows is crowded and rough. Energies are electronic, with no zero-point energy unless they say so. The slab is Al48Cu24, with its lowest 30 atoms held, in a cell of 1.41 nm² by 25 Å, with a dipole correction. Its k-mesh is 2×2 shifted for structures and 3×3 shifted for energies, which are extrapolated from a Gaussian smearing of 0.2 eV. Each energy had a search for lower electronic states. rev-vdW-DF2's also tested for a magnet, and the other methods have spin only where it found one. Wavenumbers are with the slab held still, so by the reduced mass the stretch of a bond to one of its atoms is too low, by up to about half where that atom is much the lighter. Reactants and products are each at their lowest found, and apart, from runs that aren't among those timed here. Atoms count as bonded within 1.22 times the sum of their covalent radii plus 0.1 Å, and hollows of different stacking aren't told apart.", "search": "The learned potential PET-MAD began 18 scans and 40 guesses with the bonds half made, and refined the lowest, which it also tried at 24 other places. Another learned potential climbed from 32 copies of the lowest tops. DFT tried 4 of the lowest paths, and a lower one may exist. Moves between sites and conformers are taken to be faster than the step. One calculator jumped between all these structures, which is the likely cause of any warning on its trajectory's energy.", "known_errors": ["Against 15 barriers of small molecules on Ru, Rh, Ir and NiAl, derived from measurements (three are those of functionals that match molecular beams, one of them RPBE), the mean absolute error was 0.41 eV (46% of the mean size) in rev-vdW-DF2, 0.50 (55%) in r²SCAN+rVV10, 0.35 (39%) in optB88-vdW and 0.16 (18%) in RPBE. On average rev-vdW-DF2 put the 7 from the gas 0.56 eV (77%) too low, the 5 splittings on the surface 0.29 eV (31%) too low and the 3 recombinations 0.28 eV (22%) too high. In rev-vdW-DF2, 29 differences between them of over 0.2 eV (0.87 on average) were 58% off, and 86% had the right sign. So rev-vdW-DF2 missed our pass mark (0.2 eV and 25%, with differences under 50% off and 85% right in sign). RPBE met it. Trends between faces are barely tested. No measured case had a halogen, a precursor or a large ligand, or was on Mo or a silicide.", "In all 26 whole reactions that were checked against tabulated enthalpies (of metal halides, carbonyls and RuO₄), all four methods put the way from the gaseous precursor to the film too far uphill, by a mean 1.6 to 1.9 eV a molecule (47% to 57% of the mean size). Their spread doesn't show this error, and how it's shared among the steps is unknown.", "A random 162 steps were searched again on PET-MAD alone, about three times as hard and from another seed. In rev-vdW-DF2 its top was over 0.1 eV lower (about 14% of a typical barrier) in 24, and that much higher in 11. Only 10 of the lower ones were converged saddles that lead to the products, and those were at most 0.5 eV lower.", "As a test of the program alone, VASP made r²SCAN+rVV10 single points on the same structures for 1099 steps of smaller fragments without spin. Its barriers differed from our DFT code's by a mean 0.004 eV (0.6% of their mean size), and by at most 0.03."], "outcome": "The top is a saddle that was converged on DFT's forces, with a negative curvature along its mode. DFT relaxations from its two sides gave the structures before and after it. Those could stop at 0.05 eV/Å, so either may be a shelf and no true minimum.", "top_above_the_reactants_eV": {"r²SCAN+rVV10": 0.93, "optB88-vdW": 0.65}, "reaction_energy_eV": {"rev-vdW-DF2": -0.55, "r²SCAN+rVV10": -0.74, "optB88-vdW": -0.49, "RPBE": -0.39, "range": "0.35 eV, 65% of their mean size (0.25 eV without RPBE)", "signs": "agree"}, "rates": {"about": "By transition-state theory, at kT/h over the highest in free energy of the top and the two sides, with no tunnelling, diffusion or count of equivalent paths. Where two fragments meet, a constant is per site, and is to be multiplied by both coverages. The adsorbate's atoms vibrate harmonically on a rigid slab, with imaginary modes and those under 50 cm⁻¹ raised to that, which understates the entropy of what is loosely bound.", "°C": [200, 300, 400], "forward": {"rev-vdW-DF2_zero_point_change_to_the_top_eV": -0.01, "rev-vdW-DF2_prefactor_over_the_top_at_300_°C_per_s": "4.5e+12", "log10_rate_constant_per_s": {"rev-vdW-DF2": [5.2, 6.5, 7.5], "r²SCAN+rVV10": [2.8, 4.5, 5.7], "optB88-vdW": [5.8, 7.0, 7.9], "RPBE": [5.3, 6.6, 7.5], "range": [3.0, 2.5, 2.2], "range_without_RPBE": [3.0, 2.5, 2.2]}}, "backward": {"rev-vdW-DF2_zero_point_change_to_the_top_eV": 0.0, "rev-vdW-DF2_prefactor_over_the_top_at_300_°C_per_s": "7.8e+12", "log10_rate_constant_per_s": {"rev-vdW-DF2": [-0.4, 1.9, 3.5], "r²SCAN+rVV10": [-4.9, -1.8, 0.4], "optB88-vdW": [0.8, 2.9, 4.4], "RPBE": [1.4, 3.4, 4.8], "range": [6.3, 5.2, 4.4], "range_without_RPBE": [5.7, 4.7, 4.0]}}}, "in_rev-vdW-DF2": {"apart": {"Al(CH3)3I*": "I to 1 Al and 1 Cu", "Al(CH3)2I*": "Al to 1 Al and 1 Cu; I to 1 Al and 1 Cu", "CH3*": "C to 1 Al"}, "along_the_path": {"before": {"eV_against_the_top_on_the_structures_mesh": -0.71, "parting_Al1–C6_Å": 1.98, "bonded": "I to 1 Al and 1 Cu"}, "top": {"eV_against_the_top_on_the_structures_mesh": 0.0, "parting_Al1–C6_Å": 3.5, "bonded": "C to 1 Al"}, "after": {"eV_against_the_top_on_the_structures_mesh": -0.67, "parting_Al1–C6_Å": 3.92, "bonded": "Al to 1 Al and 1 Cu; C to 1 Al; I to 1 Al and 1 Cu"}}, "at_the_top": {"bonds_to_the_slab_Å": {"C6–Al(s)": [2.02]}, "own_bonds_Å": {"Al1–C2": 1.95, "Al1–C10": 1.95, "Al1–I14": 2.58}, "bader_charge_e": -0.73, "bader_charges_e": {"Al1": 2.17, "C2": -0.76, "C6": -0.66, "C10": -0.74, "I14": -0.72}, "work_function_eV": {"clean": 4.6, "with_it": 4.17}, "largest_move_of_a_slab_atom_Å": 0.61, "wavenumbers_cm-1": "27i 13 19 28 34 44 70 75 113 125 130 138 144 158 265 442 560 582 601 624 629 673 704 719 1115 1183 1185 1369 1387 1390 1393 1395 1401 2865 2922 2934 2964 2990 3006 3009 3017 3024", "structure_Å": "Al1 0.00 0.00 3.69; C2 -1.89 0.37 3.36; H3 -2.04 1.35 2.89; H4 -2.36 -0.39 2.71; H5 -2.44 0.35 4.32; C6 -0.18 -3.00 1.90; H7 -0.59 -1.98 2.08; H8 -0.87 -3.72 2.36; H9 0.80 -3.07 2.40; C10 0.82 -1.23 4.96; H11 0.13 -2.06 5.22; H12 1.74 -1.67 4.56; H13 1.08 -0.70 5.89; I14 1.65 1.72 2.72; Al(s) 0.09 -3.13 -0.10"}}, "run_times": ["a search for a fragment's poses with the learned potential PET-MAD (86 atoms): 1,007 s on 16 vCPUs (Intel Xeon).", "a search for a step's saddles with the learned potential PET-MAD (86 atoms): 2,354 s on 16 vCPUs (Intel Xeon).", "rev-vdW-DF2 search for a saddle and its ends in our DFT code, with the learned potential PET-MAD choosing the steps, 2 runs (86 atoms): 112 to 7,349 s each on 16 vCPUs (AMD EPYC, Intel Xeon).", "rev-vdW-DF2 relaxation of a slab in our DFT code (72 atoms): 53 s on 16 vCPUs (Intel Xeon).", "rev-vdW-DF2 single point on a slab in our DFT code, with a search for lower electronic states, 3 runs (72 to 86 atoms): 18 to 295 s each on 16 vCPUs (AMD EPYC, Intel Xeon).", "r²SCAN+rVV10 single point on a slab in our DFT code, with a search for lower electronic states, 2 runs (72 to 86 atoms): 152 to 322 s each on 16 vCPUs (AMD EPYC, Intel Xeon).", "optB88-vdW single point on a slab in our DFT code, with a search for lower electronic states, 2 runs (72 to 86 atoms): 32 to 68 s each on 16 vCPUs (AMD EPYC, Intel Xeon).", "RPBE single point on a slab in our DFT code, with a search for lower electronic states, 2 runs (72 to 86 atoms): 27 to 75 s each on 16 vCPUs (AMD EPYC, Intel Xeon).", "searches for saddles and their ends with a learned potential, and not DFT (86 atoms): 33 s on one shared H100.", "rev-vdW-DF2 force constants of an adsorbate by finite differences in our DFT code, 3 runs (86 atoms): 277 to 943 s each on 16 vCPUs (AMD EPYC, Intel Xeon)."]}